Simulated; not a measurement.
{"formula": "GaAl3N4", "space_group": "Pmn2_1", "property": "core-level shift in X-ray photoemission", "of": {"line": "Ga 2p", "reference": "gallium, in space group 64"}, "method": {"name": "r²SCAN without spin–orbit coupling, with a core electron taken out of one atom in a supercell of 64 atoms, and the valence electrons relaxed (ΔSCF). Our own script subtracts the reference crystal's result", "program": "VASP 6.6.1, with our DFT code and pydefect 0.10.1 for a charged supercell's images", "known_error": "In our tests on 31 lines of mostly covalent crystals with a gap and no oxygen or halogen, it missed the measured shifts by 0.3 eV on average, usually too high, and by about 0.9 in diamond, AlN and ZnS, while in ionic oxides most shifts were about 1 eV too high."}, "notes": ["The hole leaves the supercell charged. The screening part includes a correction of +0.53 eV for its periodic images, with the electrons' permittivity of 4.4 to 4.6 that our DFT code gives in r²SCAN.", "Counted from the valence band's top, as the known error's measurements of such crystals are too, a shift tells as much of that top as of the atom's charge. Counted from the Fermi level, as most spectra are, the line would lie higher by up to that top's real distance from the conduction band. The top is r²SCAN's, whose error differs between kinds of state, so a small shift between two crystals with unlike tops may be the functional's.", "A positive shift is a higher binding energy than the reference's. The initial-state part is from the level's depth in the ground state, and the screening part is positive where the hole is screened less well than in the reference. Satellites, vibrations and surfaces are left out.", "The level's depth is from the crystal's own cell, and the screening part from two runs of the supercell with the same settings, with the hole and without. There the hole's atom is a species of its own, and the others may have softer PAW files.", "The reference was calculated at its measured structure.", "The remaining notes are on the crystal's structure and ground state.", "The gap in r²SCAN is typically 20 to 30% too narrow, by our tests."], "structure": {"cell": {"a": 6.248, "b": 5.41, "c": 5.039}, "sites": [["Ga", "2a", 0, 0.1661, 0], ["Al", "2a", 0, 0.8314, 0.4996], ["Al", "4b", 0.2499, 0.3339, 0.4995], ["N", "2a", 0, 0.1651, 0.3899], ["N", "2a", 0, 0.8248, 0.876], ["N", "4b", 0.2444, 0.6631, 0.3758]], "relaxed_in": "r²SCAN", "starting_structure": "a calculated one from the Alexandria database"}, "values": {"binding_energy_from_the_valence_band_top_eV": 1115.32, "binding_energy_shift_eV": -1.08, "initial_state_part_eV": -2.7, "screening_part_eV": 1.62, "counted_from": "the valence band's top", "reference_counted_from": "the Fermi level"}, "ground_state": {"method": "r²SCAN", "program": "our DFT code", "energy_above_hull_meV_per_atom": 2, "magnetic_order": "none"}, "run_times": {"this_property": ["Our DFT code, r²SCAN DFPT permittivity and Born charges with their ground state (16 atoms, 54 k-points, further k-points of its own for the field's response): 11 s on 16 vCPUs (AMD EPYC).", "pydefect, image-charge correction: 2 s on 4 vCPUs (AMD EPYC).", "Its runs, timed or not, include those on its reference."]}}